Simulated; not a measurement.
{"formula": "Zr3Co7Cu2", "space_group": "R-3m", "property": "magnetic ground state among collinear orders", "method": {"name": "r²SCAN", "program": "dft", "known_error": "On metals of V to Ni other than oxides and halides in our tests, it told rightly whether a magnet has a net moment or is an antiferromagnet in 82 of 96, made strong magnets' net moments 14% too large on average, and gave moments to 13 of 22 that have no magnetic order. Its competing phases and elements may have used any of our builds. Put on one zero, their energies agreed within 0.13 meV per atom in nine of ten, but about one magnetic run in fifty ended in another state."}, "notes": ["The moments are spins alone, and a site's is that within a sphere whose radius is about 0.4 of its atom's shortest bond.", "A label such as Zr1 counts that element's sites, in the structure's order.", "The polarisation is averaged over about 0.1 eV.", "Moments that are too large can reverse the polarisation's sign, as they do in iron.", "r²SCAN puts the magnetic metals Cr, Fe and Co too low in energy beside many of their compounds, so one that has been made can seem unstable, most of all where that element is among its competing phases.", "In our tests r²SCAN made most magnetic metals' net moments too large, a few by over half. A weak moment can be several times too large, and even a large one may not be real."], "caution": "Some of these results are doubtful; see the notes after them.", "structure": {"cell": {"a": 4.771, "c": 24.684}, "sites": [["Zr", "3a", 0, 0, 0], ["Zr", "6c", 0, 0, 0.1381], ["Co", "3b", 0, 0, 0.5], ["Co", "18h", 0.1659, 0.8341, 0.2506], ["Cu", "6c", 0, 0, 0.3336]], "relaxed_in": "r²SCAN", "starting_structure": "a calculated one from the Alexandria database"}, "values": {"magnetic_order": "ferrimagnetic", "kind_of_order_is_decided_in_this_method": true, "net_moment_μB_per_formula_unit": 6.54, "magnetisation_T": 0.47, "site_moments_μB": {"Zr1": -0.12, "Zr2": -0.22, "Co1": -1.09, "Co2": 1.54}, "spin_polarisation_at_fermi_level_percent": 24, "list_of_orders": [{"order": "the ground state's order (spins opposed in none of the Co2–Co2 pairs at 2.39 Å, all of the Co1–Co2 pairs at 2.47 Å and none of the Co2–Co2 pairs at 4.08 Å)", "energy_meV_per_magnetic_atom": -6.2}, {"order": "parallel spins", "energy_meV_per_magnetic_atom": 0}, {"order": "spins opposed in none of the Co2–Co2 pairs at 2.39 Å, none of the Co1–Co2 pairs at 2.47 Å and all of the Co2–Co2 pairs at 4.08 Å", "energy_meV_per_magnetic_atom": 1.5}]}, "ground_state": {"method": "r²SCAN", "program": "dft", "energy_above_hull_meV_per_atom": 60}, "notes_on_the_results": {"notes": ["By their coarse meshes of k-points, the list's energies can be several meV off.", "Spins are parallel out to 2.40 Å, and opposed in all of the Co1–Co2 pairs at 2.49 Å.", "This is the lowest state found from 21 collinear starts. The list's distances and energies, per Co, are from rougher runs with fewer k-points, on the structure relaxed from parallel spins. With the two compared states relaxed and with the full k-points, this state lies 8.5 meV per Co below parallel spins. The list leaves out further states, from +23 up."]}}